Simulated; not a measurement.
{"formula": "Te", "space_group": "P3_121", "property": "core-level binding energy in X-ray photoemission", "of": {"line": "Te 3d5/2"}, "method": {"name": "HSE06 without the valence electrons' spin–orbit coupling, with a core electron taken out of one atom in a supercell of 36 atoms, and the valence electrons relaxed (ΔSCF)", "program": "dft", "known_error": "In our tests without moments, this calculation in HSE06 put 15 measured lines of elements past Ti too low by 0.4 to 2.8 eV, so only differences between one element's crystals should be set against measurements."}, "notes": ["The hole leaves the supercell charged. The DFT code adds 0.06 eV for its periodic images, with the electrons' permittivity of 27.2 to 44.0 that it gives in r²SCAN.", "Counted from the valence band's top, an energy tells as much of that top as of the atom's charge, and a spectrum that is counted from the Fermi level would lie higher.", "If the valence band's top is mainly of the p states of Te, spin–orbit coupling would raise it, and the energy with it, by tenths of an eV.", "The energies are the calculation's own, with no measured line to set their scale. In the supercell, the DFT code's search for a lower state of the electrons was off. Satellites, vibrations and surfaces are left out.", "The remaining notes are on the crystal's structure and ground state.", "The ground state's two gaps alone don't show whether spin–orbit coupling has inverted the bands.", "With spin–orbit coupling a gap in r²SCAN+rVV10 is usually too narrow, unless the bands are inverted, so it needn't be nearer the real one than the gap without."], "caution": "The crystal's structure or ground state is in some doubt; see the notes after the results.", "structure": {"cell": {"a": 4.466, "c": 5.949}, "sites": [["Te", "3a", 0.2649, 0, "1/3"]], "relaxed_in": "r²SCAN+rVV10", "starting_structure": "a measured one from the Crystallography Open Database"}, "values": {"binding_energy_from_the_valence_band_top_eV": 569.78, "counted_from": "the valence band's top"}, "ground_state": {"method": "r²SCAN+rVV10", "program": "dft", "energy_above_hull_meV_per_atom": 0, "magnetic_order": "none"}, "notes_on_the_results": {"notes": ["The same calculation in plain r²SCAN gives 572.56 eV. Part of that difference is the core's own, and alike in all of the element's crystals.", "The energies include +0.14 eV, by which a finer search of the k-points moves their zero in the ground state's own functional.", "The remaining notes are on the crystal's structure and ground state.", "Learned potentials relaxed some other structures of this formula and put them higher, and DFT didn't calculate them, so one may still be lower.", "In r²SCAN+rVV10, a gap as narrow as this crystal's is often half the real one, or less."]}, "run_times": {"this_property": ["HSE06 single point (3 atoms, 96 k-points): 18 s on 16 vCPUs (AMD EPYC).", "r²SCAN DFPT permittivity and Born charges with their ground state (3 atoms, 384 k-points, 2,028-point k-mesh for the density and further k-points of its own for the field's response): 3.2 min on 4 vCPUs (AMD EPYC).", "pydefect, image-charge correction: 1 s on 4 vCPUs (AMD EPYC).", "HSE06 ΔSCF core-level binding energy from a ground state and a spin-polarised core-hole run (36 atoms, 8 k-points): 52 min on 32 vCPUs (Intel Xeon).", "r²SCAN+rVV10 single point (3 atoms, 96 k-points): 5 s on 4 vCPUs (AMD EPYC).", "r²SCAN single point (3 atoms, 96 k-points): 8 s on 4 vCPUs (AMD EPYC).", "r²SCAN ΔSCF core-level binding energy from a ground state and a spin-polarised core-hole run (36 atoms, 8 k-points): 1.9 min on 16 vCPUs (AMD EPYC).", "Together these used 28 vCPU-hours."]}}